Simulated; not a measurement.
{"material": "amorphous Ta₆₇Zr₃₃ oxide", "family": "amorphous high-κ oxides", "design": {"base": "Ta", "second": "Zr", "second_percent": 33, "third": null, "third_percent": 0, "fourth": null, "fourth_percent": 0, "nitrogen": 0}, "nominal_atomic_percent": {"O": 70.01, "Ta": 20.09, "Zr": 9.9}, "method": "One cell of this glass, which learned potentials quenched from the melt and DFT then relaxed. One cell's values scatter about the glass's. Springs kept the hot anions from pairing. So fast a quench leaves more disorder than a real glass has, and the composition may really crystallise or unmix. VASP then calculated the cells in r²SCAN+rVV10 at one k-point, without spin. A cell counts as relaxed if no force is over 0.15 eV/Å. A learned potential proposes how the ions follow a strain or a field, and directions in which it slides are pinned. That can leave one cell's modulus a fifth too high. The moduli are Voigt's averages, an upper bound. Neighbours are counted within 1.32 times the cation's usual distance to its three nearest anions, and their means are over the cations. The mean bond length averages each kind of bond's median. The formation energy is from the elements' crystals and molecules, whose runs had their own cutoff and k-meshes, with no correction. The electrons' responses are plain r²SCAN's. The spectrum is of independent electrons on a finer mesh, with the empty bands raised by HSE06's shift. Tauc's line is fitted where α is 30,000 to 200,000 per cm, and no gap is given where it ends well below the cells' lowest transitions. The index is at 633 nm, from ε∞ in a finite field, with that spectrum's dispersion.", "check_against_measurements": {"summary": "Against measurements on dense films and bulk glasses of oxides and oxynitrides, this method's mean error, and its root-mean-square error in a change, were: density 1% low and 5% (45 cases); Young's modulus 18% low and 21% (29 cases); index 1% high and 3% (34 cases); dielectric constant κ 3% low and 37% (76 cases); Tauc gap 13% low and 23% (31 cases, and 1 with no value). Over amorphous materials of all sorts, they were 1% high and 2% for 50 bond lengths, and 1% high and 13% for 53 coordination numbers. No formation energy or thermal conductivity was compared.", "properties": {"density": {"bar": "met", "least_change_taken_as_resolved": "12%"}, "Young's modulus": {"bar": "missed, with an error in a change of 21% (23% among films), against a bar of 11% and 64% for predicting no change", "least_change_taken_as_resolved": "26%"}, "refractive index": {"bar": "missed, with an error in a change of 4.1% among films, against a bar of 3.5% and 19% for predicting no change", "least_change_taken_as_resolved": "7%"}, "dielectric constant κ": {"bar": "missed, with an error in a change of 37% (45% among films), against a bar of 15% and 90% for predicting no change", "least_change_taken_as_resolved": "57%"}, "Tauc gap": {"bar": "missed, with an error in a change of 23%, against a bar of 9% and 39% for predicting no change", "least_change_taken_as_resolved": "26%"}, "mean bond length": {"bar": "missed, with an error in a change of 2.7% among films, against a bar of 2% and 22% for predicting no change", "least_change_taken_as_resolved": "4%"}, "mean coordination number": {"bar": "missed, with an error in a change of 13% (15% among films), against a bar of 10% and 69% for predicting no change", "least_change_taken_as_resolved": "17%"}}}, "known_limit": "In the comparison with measurements, five of nine films with much La or Zr had a calculated κ of 1.6 to 1.8 times the measured one, though two of LaLuO₃ had a third too little. So a rise in κ that comes from adding either may not be real.", "atoms_in_the_cell": {"O": 70, "Ta": 20, "Zr": 10}, "density_g_per_cm3": 7.077, "youngs_modulus_gpa": 89.506, "mean_coordination": 5.733, "mean_bond_length_angstrom": 2.014, "formation_energy_ev_per_atom": -3.207, "static_dielectric_constant": 23.31, "refractive_index": 2.149, "tauc_gap_ev": 4.806, "bulk_modulus_gpa": 65.569, "shear_modulus_gpa": 35.17, "electronic_dielectric_constant": 4.433, "hse06_gap_between_levels_at_gamma_ev": 4.876, "failures": [], "structure_from_the_learned_potential": {"cubic_cell_side_angstrom": 11.06, "positions_angstrom": {"O": [[8.708, 8.124, 1.619], [2.357, 9.752, 7.666], [8.803, 8.77, 5.126], [2.172, 9.77, 1.8], [3.145, 0.705, 0.306], [5.742, 6.521, 6.021], [1.986, 8.286, 9.809], [0.802, 6.397, 8.732], [1.474, 4.539, 2.594], [3.016, 7.146, 6.804], [1.839, 1.583, 2.299], [1.809, 7.201, 1.669], [5.086, 5.572, 1.408], [0.033, 8.552, 3.563], [5.851, 8.958, 5.73], [9.793, 1.59, 9.625], [0.204, 8.805, 0.312], [4.388, 8.447, 3.275], [9.533, 0.279, 4.442], [6.474, 1.0, 5.288], [4.176, 3.157, 6.786], [8.224, 2.449, 0.969], [6.232, 3.873, 5.454], [3.193, 3.534, 1.221], [9.755, 6.893, 10.396], [10.892, 0.044, 7.262], [7.191, 10.008, 3.083], [0.166, 5.323, 5.89], [10.517, 10.782, 2.269], [3.842, 9.822, 10.266], [7.009, 7.253, 3.631], [8.261, 2.565, 3.899], [2.576, 9.186, 4.978], [4.514, 0.115, 2.671], [11.049, 2.61, 4.51], [10.919, 2.983, 7.766], [2.402, 6.8, 3.97], [4.397, 5.472, 4.051], [4.091, 0.207, 6.031], [5.933, 10.408, 0.481], [8.698, 10.556, 0.317], [7.62, 8.282, 10.057], [8.085, 10.908, 6.828], [4.388, 2.593, 3.577], [5.716, 8.086, 1.069], [4.402, 3.976, 9.542], [0.387, 4.819, 0.069], [4.842, 7.053, 9.432], [10.072, 4.803, 3.346], [2.009, 1.457, 7.35], [6.778, 1.3, 9.74], [2.048, 4.388, 7.884], [1.305, 0.285, 4.599], [8.341, 5.78, 5.604], [0.205, 8.298, 6.838], [1.659, 2.531, 9.783], [6.824, 5.062, 8.15], [6.845, 5.835, 10.692], [5.76, 10.225, 8.702], [0.938, 0.02, 9.981], [2.988, 5.884, 11.037], [9.761, 9.399, 9.071], [5.241, 1.941, 0.646], [9.402, 5.197, 8.141], [7.756, 4.835, 2.055], [8.482, 2.743, 6.682], [10.627, 2.536, 1.864], [4.147, 1.331, 8.812], [2.409, 3.948, 5.021], [8.081, 7.803, 7.43]], "Ta": [[4.931, 0.599, 10.317], [2.331, 10.907, 6.175], [1.728, 7.947, 7.839], [0.247, 1.077, 3.252], [3.834, 1.762, 1.89], [7.322, 7.431, 5.516], [4.322, 3.8, 4.962], [8.257, 1.302, 5.445], [8.337, 1.197, 10.7], [2.037, 9.951, 10.959], [0.651, 4.325, 4.304], [0.17, 4.828, 7.677], [0.376, 1.298, 8.552], [8.958, 3.519, 2.502], [3.211, 2.996, 8.382], [9.43, 8.81, 10.832], [1.82, 8.524, 3.267], [4.813, 5.525, 10.528], [7.558, 4.414, 6.605], [5.563, 9.657, 2.317]], "Zr": [[5.935, 10.635, 6.719], [9.215, 9.468, 3.216], [1.239, 3.206, 0.694], [0.889, 6.744, 10.877], [4.15, 7.426, 5.091], [5.67, 8.738, 10.116], [8.093, 6.435, 9.123], [3.135, 5.675, 2.191], [9.556, 9.394, 7.089], [7.094, 6.648, 1.694]]}}, "structure_relaxed_by_dft": {"cubic_cell_side_angstrom": 10.986, "positions_angstrom": {"O": [[8.603, 8.102, 1.617], [2.403, 9.68, 7.699], [8.699, 8.736, 5.121], [2.065, 9.772, 1.86], [3.102, 0.709, 0.289], [5.688, 6.461, 6.054], [1.927, 8.223, 9.782], [0.797, 6.343, 8.704], [1.514, 4.522, 2.474], [3.001, 7.02, 6.814], [1.868, 1.617, 2.324], [1.824, 7.207, 1.65], [5.085, 5.448, 1.427], [10.982, 8.494, 3.549], [5.733, 8.929, 5.724], [9.66, 1.547, 9.404], [0.153, 8.782, 0.345], [4.173, 8.364, 3.243], [9.541, 0.219, 4.54], [6.376, 1.019, 5.265], [4.26, 3.145, 6.711], [8.225, 2.741, 0.736], [6.33, 3.869, 5.376], [3.246, 3.488, 1.154], [9.686, 6.871, 10.333], [0.001, 0.002, 7.15], [7.126, 10.039, 3.093], [0.233, 5.338, 5.821], [10.349, 10.778, 2.252], [3.778, 9.694, 10.269], [6.796, 7.358, 3.613], [8.289, 2.398, 3.733], [2.498, 9.053, 5.06], [4.437, 0.055, 2.677], [0.037, 2.647, 4.474], [10.865, 2.988, 7.684], [2.281, 6.666, 3.987], [4.414, 5.481, 4.024], [3.98, 0.222, 5.984], [5.885, 10.28, 0.519], [8.604, 10.592, 0.302], [7.529, 8.201, 10.048], [7.988, 10.865, 6.816], [4.544, 2.597, 3.499], [5.57, 7.961, 1.094], [4.398, 3.831, 9.496], [0.371, 4.754, 0.016], [4.901, 6.878, 9.339], [10.081, 4.784, 3.235], [2.014, 1.497, 7.278], [6.699, 1.279, 9.599], [2.088, 4.366, 7.788], [1.307, 0.226, 4.52], [8.294, 5.804, 5.479], [0.2, 8.239, 6.809], [1.654, 2.494, 9.666], [6.803, 4.96, 8.129], [6.863, 5.716, 10.693], [5.685, 10.103, 8.693], [0.879, 0.033, 9.937], [3.004, 5.837, 10.965], [9.64, 9.378, 9.006], [5.269, 1.839, 0.655], [9.316, 5.189, 7.956], [7.587, 4.824, 2.338], [8.516, 2.726, 6.572], [10.577, 2.5, 1.792], [4.132, 1.243, 8.695], [2.485, 3.867, 4.891], [7.999, 7.751, 7.4]], "Ta": [[4.871, 0.527, 10.241], [2.217, 10.801, 6.164], [1.727, 7.898, 7.81], [0.24, 1.106, 3.238], [3.849, 1.752, 1.902], [7.235, 7.417, 5.516], [4.439, 3.789, 4.897], [8.185, 1.28, 5.389], [8.247, 1.295, 10.564], [1.964, 9.891, 10.944], [0.745, 4.362, 4.233], [0.214, 4.818, 7.6], [0.398, 1.313, 8.503], [8.901, 3.531, 2.429], [3.225, 2.934, 8.251], [9.302, 8.823, 10.78], [1.798, 8.456, 3.289], [4.806, 5.375, 10.482], [7.638, 4.424, 6.581], [5.509, 9.546, 2.348]], "Zr": [[5.806, 10.626, 6.706], [9.134, 9.432, 3.221], [1.268, 3.168, 0.678], [0.83, 6.705, 10.83], [4.091, 7.355, 5.109], [5.56, 8.61, 10.071], [8.028, 6.375, 9.089], [3.156, 5.679, 2.179], [9.498, 9.382, 7.02], [7.019, 6.593, 1.717]]}}, "run_times": ["melt and quench on the learned potential PET-MAD-S 1.6 (with VASP's single points, to correct its pressure), 6 runs (97 to 100 atoms): 3,324 to 7,457 s each on 4 vCPUs (AMD EPYC, Intel Xeon).", "r²SCAN+rVV10 relaxation in VASP, 6 runs (97 to 100 atoms): 479 to 2,809 s each on 16 vCPUs (AMD EPYC, Intel Xeon).", "r²SCAN response to a field in VASP, 4 runs (100 atoms): 1,659 to 3,192 s each on 16 vCPUs (AMD EPYC).", "r²SCAN+rVV10 force constants in VASP, 4 runs (100 atoms): 676 to 943 s each on 16 vCPUs (AMD EPYC).", "r²SCAN+rVV10 elastic constants in VASP, 6 runs (97 to 100 atoms): 937 to 1,542 s each on 16 vCPUs (AMD EPYC, Intel Xeon).", "HSE06 levels in VASP, 4 runs (100 atoms): 219 to 404 s each on 16 vCPUs (AMD EPYC).", "r²SCAN optical spectrum in VASP, 4 runs (100 atoms): 920 to 1,114 s each on 16 vCPUs (AMD EPYC)."]}